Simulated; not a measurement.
{"formula": "La4AgAuN", "space_group": "Cmcm", "property": "relaxed structure and formation energy", "method": {"name": "r²SCAN", "program": "our DFT code", "known_error": "On alloys and other crystals with few anions or none in our tests, it missed measured formation enthalpies by 0.05 eV per atom and volumes by 1.5% on average. Its competing phases and elements may have used any of our builds. Put on one zero, their energies agreed within 0.13 meV per atom in nine of ten, but about one magnetic run in fifty ended in another state."}, "notes": ["A learned potential took the relaxation's first steps, and DFT finished it. No distortion of lower symmetry was looked for, except any that an order of spins or orbitals brings, so the crystal may be unstable against one.", "The values with spin–orbit coupling rest on a further run, with no atom moved. All the others leave it out. In our tests on six compounds, our DFT code and VASP differed by 0.01 eV per atom on average in the coupling's effect on the formation energy.", "The hull is built from a list of measured and predicted phases of these elements, in the same method. Most of those were relaxed by a learned potential and then loosely by DFT, which in a few left the potential's cell as it was.", "In our tests the cohesive energies of 22 transition metals missed by 0.4 eV per atom on average, and a compound carries its elements' errors in proportion.", "The states at the Fermi level are averaged over about 0.1 eV.", "A label such as La1 counts that element's sites, in the structure's order.", "The formation energy is relative to double hcp La, fcc Ag, fcc Au and N₂ molecules.", "Our list of phases has no other structure of this formula, so none was compared."], "structure": {"cell": {"a": 7.212, "b": 14.986, "c": 7.213}, "sites": [["La", "4c", 0, 0.0713, 0.25], ["La", "4c", 0, 0.4237, 0.25], ["La", "8d", 0.25, 0.25, 0], ["Ag", "4c", 0, 0.6213, 0.25], ["Au", "4c", 0, 0.8759, 0.25], ["N", "4c", 0, 0.2535, 0.25]], "relaxed_in": "r²SCAN", "before_relaxation": {"source": "a calculated one from the Alexandria database", "space_group": "Cmcm", "cell": {"a": 7.195, "b": 15.153, "c": 7.21}, "sites": [["La", "4c", 0, 0.0745, 0.25], ["La", "4c", 0, 0.4206, 0.25], ["La", "8d", 0.25, 0.25, 0], ["Ag", "4c", 0, 0.619, 0.25], ["Au", "4c", 0, 0.8789, 0.25], ["N", "4c", 0, 0.2532, 0.25]]}}, "values": {"formation_energy_eV_per_atom": -0.746, "energy_above_hull_meV_per_atom": 67, "cohesive_energy_eV_per_atom": 4.57, "band_gap_eV": 0.0, "states_at_fermi_level_per_eV_per_atom": 0.94, "unenhanced_sommerfeld_coefficient_mJ_per_K2_per_mol_of_atoms": 2.21, "density_g_per_cm3": 7.45, "volume_Å3_per_atom": 27.84, "magnetic_order": "none", "formation_energy_with_spin_orbit_eV_per_atom": -0.757, "band_gap_with_spin_orbit_eV": 0.0, "states_at_fermi_level_with_spin_orbit_per_eV_per_atom": 0.92, "dimensions_of_bonding": 3, "is_polar": false, "nearest_neighbours_Å": {"La–N": 2.55, "La–Au": 2.93, "La–Ag": 2.96}, "neighbours": {"La1": "1 N at 2.73 Å, 3 Au (1 at 2.93 and 2 at 3.69 Å), 2 Ag at 3.68 Å and 4 La at 3.70 Å", "La2": "1 N at 2.55 Å, 3 Ag (1 at 2.96 and 2 at 3.67 Å), 4 La at 3.64 Å and 2 Au at 3.68 Å", "La3": "2 N at 2.55 Å (180° apart), 2 Au at 3.17 Å, 2 Ag at 3.20 Å and 8 La (4 at 3.61, 2 at 3.64 and 2 at 3.70 Å)", "Ag": "9 La (5 at 2.96 to 3.20 and 4 at 3.67 to 3.68 Å)", "Au": "9 La (5 at 2.93 to 3.17 and 4 at 3.68 to 3.69 Å)", "N": "6 La (5 at 2.55 and 1 at 2.73 Å) [NLa₆ octahedron]"}, "shortest_distances_of_other_pairs_Å": {"Ag–Au": 3.82}, "lowest_mixture_of_other_formulas": [{"formula": "La3AuN", "space_group": "Pnma", "share_of_atoms": 0.714, "formation_energy_eV_per_atom": -1.03, "structure_is_from": "OQMD"}, {"formula": "LaAg", "space_group": "Pnma", "share_of_atoms": 0.286, "formation_energy_eV_per_atom": -0.268, "structure_is_by_analogy": true}], "energy_above_that_mixture_meV_per_atom": 67}, "notes_on_the_results": {"notes": ["No lower state came from starting with parallel or opposed spins. The relaxation ended with a net 0.25 μB in its cell of 14 atoms, which counts as only a trace, so the final run had no spin."]}, "run_times": {"relaxation_and_ground_state": ["The learned potential PET-MAD, first guess at the structure, which DFT may not use (14 atoms): 10 s on 4 vCPUs (Intel Xeon).", "Our DFT code, r²SCAN single point, 2 runs (14 atoms): 29 s (90 k-points, light settings) and 85 s (36 k-points, spin-polarised) on 4 vCPUs (Intel Xeon).", "Our DFT code, r²SCAN single point, 9 runs (14 atoms): from 10 s to 2.0 min (both of those: 90 k-points, spin-polarised, light settings) on 16 vCPUs, summing to 5.0 min.", "Our DFT code, r²SCAN relaxation, 2 runs (14 atoms, 120 k-points, spin-polarised, 6 steps): 44 s to 2.4 min each on 16 vCPUs.", "Our DFT code, r²SCAN single point with band energies (14 atoms, 144 k-points, bands at 127 k-points): 34 s on 16 vCPUs (Intel Xeon).", "Our DFT code, r²SCAN single point with density of states (14 atoms, 48 k-points, 384-point k-mesh for the density of states): 25 s on 16 vCPUs (Intel Xeon).", "Our DFT code, r²SCAN+SOC single point with density of states (14 atoms, 48 k-points, 384-point k-mesh for the density of states): 91 s on 16 vCPUs (Intel Xeon).", "Together these used 3.0 vCPU-hours."]}}